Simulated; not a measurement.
{"formula": "LaWBO6", "space_group": "P2_1", "property": "relaxed structure and formation energy", "method": {"name": "r²SCAN", "program": "dft", "known_error": "On oxides and halides in our tests, it missed measured formation enthalpies by 0.07 eV per atom and volumes by 1% on average. Its competing phases and elements may have used one too. Put on one zero, their energies agreed within 0.13 meV per atom in nine of ten, but about one magnetic run in fifty ended in another state."}, "notes": ["A learned potential took the relaxation's first steps, and DFT finished it. No distortion of lower symmetry was looked for, except any that an order of spins or orbitals brings, so the crystal may be unstable against one.", "The values with spin–orbit coupling rest on a further run, with no atom moved. All the others leave it out.", "The hull is built from a list of measured and predicted phases of these elements, in the same method. Most of those were relaxed by a learned potential and then loosely by DFT, which in a few left the potential's cell as it was.", "In our tests the cohesive energies of 22 transition metals missed by 0.4 eV per atom on average, and a compound carries its elements' errors in proportion.", "A label such as O1 counts that element's sites, in the structure's order.", "Our list of phases has no other structure of this formula, so none was compared.", "The relaxed crystal is itself among the listed phases, one from the Materials Project.", "In a wide-gap oxide of Ti, V, Nb, Ta, Mo or W, the gap in r²SCAN is typically 0 to 15% below the measured edge of absorption, by our tests."], "structure": {"cell": {"a": 6.033, "b": 4.103, "c": 9.465, "beta": 99.82}, "sites": [["La", "2a", 0.1425, 0, 0.1981], ["W", "2a", 0.2878, 0.9366, 0.6449], ["B", "2a", 0.3838, 0.4169, 0.0015], ["O", "2a", 0.0596, 0.0123, 0.7455], ["O", "2a", 0.1756, 0.5175, 0.0043], ["O", "2a", 0.2322, 0.0145, 0.4586], ["O", "2a", 0.2812, 0.5054, 0.6591], ["O", "2a", 0.4273, 0.5183, 0.2691], ["O", "2a", 0.436, 0.0917, 0.0331]], "relaxed_in": "r²SCAN", "before_relaxation": {"source": "a calculated one from the Materials Project", "space_group": "P2_1", "cell": {"a": 6.114, "b": 4.099, "c": 9.575, "beta": 99.78}, "sites": [["La", "2a", 0.1412, 0, 0.1963], ["W", "2a", 0.2873, 0.9529, 0.6447], ["B", "2a", 0.3831, 0.4147, 0.0012], ["O", "2a", 0.0549, 0.0124, 0.7469], ["O", "2a", 0.176, 0.5159, 0.0028], ["O", "2a", 0.2287, 0.0166, 0.4556], ["O", "2a", 0.2807, 0.5044, 0.6598], ["O", "2a", 0.4235, 0.5202, 0.2684], ["O", "2a", 0.4328, 0.0859, 0.0296]]}}, "values": {"formation_energy_eV_per_atom": -2.911, "energy_above_hull_meV_per_atom": 3, "cohesive_energy_eV_per_atom": 6.81, "band_gap_eV": 4.42, "gap_is_direct": false, "least_direct_gap_eV": 4.71, "density_g_per_cm3": 6.18, "volume_Å3_per_atom": 12.83, "magnetic_order": "none", "formation_energy_with_spin_orbit_eV_per_atom": -2.905, "band_gap_with_spin_orbit_eV": 4.35, "least_direct_gap_with_spin_orbit_eV": 4.66, "dimensions_of_bonding": 3, "is_polar": true, "nearest_neighbours_Å": {"B–O": 1.33, "W–O": 1.77, "La–O": 2.43}, "neighbours": {"La": "9 O at 2.43 to 2.84 Å [1 more O at 3.09 Å]", "W": "5 O (4 at 1.77 to 1.83 and 1 at 2.34 Å) [distorted WO₅ trigonal bipyramid]", "B": "3 O (1 at 1.33 and 2 at 1.39 Å)", "O1 and O5": "1 W at 1.80 to 1.83 Å and 2 La at 2.45 to 2.74 Å", "O2": "1 B at 1.33 Å and 3 La (1 at 2.47, 1 at 2.73 and 1 at 2.84 Å)", "O3": "1 W at 1.77 Å and 1 La at 2.43 Å", "O4": "2 W at 1.78 and 2.34 Å (172° apart)", "O6": "2 B at 1.39 Å (127° apart) and 1 La at 2.58 Å"}, "shortest_distances_of_other_pairs_Å": {"La–B": 3.07, "La–W": 3.67}, "lowest_mixture_of_other_formulas": [{"formula": "La2W3O12", "space_group": "C2/c", "share_of_atoms": 0.378, "formation_energy_eV_per_atom": -2.867, "structure_is_from": "the Materials Project"}, {"formula": "LaB5O9", "space_group": "P2_1/c", "share_of_atoms": 0.333, "formation_energy_eV_per_atom": -2.86, "structure_is_from": "the Materials Project"}, {"formula": "La2W2O9", "space_group": "P2_1/c", "share_of_atoms": 0.289, "formation_energy_eV_per_atom": -3.036, "structure_is_by_analogy": true}], "energy_above_that_mixture_meV_per_atom": 3}, "notes_on_the_results": {"notes": ["Through its 9 O, La shares faces with 2 La, edges with 2 La and 1 B, and corners with 5 W and 3 B. Through its 5 O, W shares corners with 5 La and 2 W (W–O–W 172°). Through its 3 O, B shares an edge with 1 La, and corners with 3 La and 2 B (B–O–B 127°).", "The formation energy is relative to double hcp La, bcc W, α-rhombohedral B and O₂ molecules.", "The La₂W₂O₉ in the mixture lies 4 meV per atom below a measured form, which is in space group P-1 (COD 1507758).", "No moments survive from a start with parallel spins.", "The band gap is indirect, from the zone-boundary point k = (0.5, 0.5, −0.5) to a point near k = (0.04, 0, 0.14). The least direct gap lies at Γ. Here k is in the reciprocal axes of the conventional cell."]}, "run_times": {"relaxation_and_ground_state": ["The learned potential PET-MAD, first guess at the structure, which DFT may not use (18 atoms): 13 s on 4 vCPUs (AMD EPYC).", "r²SCAN single point, 3 runs (18 atoms): from 9 s (32 k-points) to 28 s (168 k-points) on 4 vCPUs (Intel Xeon), summing to 53 s.", "r²SCAN relaxation (18 atoms, 48 k-points, 7 steps): 11 s on 16 vCPUs (AMD EPYC).", "r²SCAN single point with band energies, 2 runs (18 atoms, 48 k-points): 11 s (bands at 17 k-points) and 29 s (bands at 109 k-points) on 4 vCPUs (Intel Xeon 6975P-C).", "r²SCAN single point with band energies (18 atoms, 48 k-points, bands at 50 k-points): 13 s on 16 vCPUs (AMD EPYC).", "r²SCAN+SOC single point with band energies (18 atoms, 32 k-points, bands at 15 k-points): 40 s on 4 vCPUs (Intel Xeon 6975P-C).", "Together these used 16 vCPU-minutes."]}}